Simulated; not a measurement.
{"formula": "PdSe2", "space_group": "Pbca", "property": "an insulator's quasiparticle gap, as photoemission measures it", "method": {"name": "G₀W₀, starting from the crystal as relaxed in r²SCAN", "program": "dft", "settings": {"start": "r²SCAN"}, "as_run": ["G₀W₀ from r²SCAN, by the DFT code, on the structure that r²SCAN relaxed in the DFT code, with the screening's full dependence on frequency and without spin–orbit coupling or phonons."], "by_quantity": ["band gap, least direct gap: G₀W₀ from r²SCAN"], "in_general": "One step of many-body perturbation theory corrects a starting functional's band edges for screened exchange and correlation. Excitons, phonons and spin–orbit coupling, which usually lower absorption edges, are left out. Started from r²SCAN it averaged 0.1 eV above 24 simple solids' measured gaps, and started from HSE06 0.3, scattering by 0.2. From r²SCAN, shallow filled d levels left gaps too narrow, by 1.4 eV in CuCl and 0.5 in ZnO, probably partly because our basis is incomplete. The DFT code calculates the quasiparticle levels. Our own scripts extrapolate them in plane waves and k-points, interpolate the corrections onto the crystal's denser bands, and for heavy atoms may estimate spin–orbit coupling from its effect in r²SCAN."}, "notes": ["G₀W₀ from r²SCAN, by the DFT code, on the structure that r²SCAN relaxed in the DFT code, with the screening's full dependence on frequency and without spin–orbit coupling or phonons."], "caution": "Some of these results are doubtful; see the notes after them.", "structure": {"cell": {"a": 5.763, "b": 5.905, "c": 8.142}, "sites": [["Pd", "4a", 0, 0, 0], ["Se", "8c", 0.1113, 0.119, 0.4111]], "relaxed_in": "r²SCAN", "starting_structure": "a measured one from the Crystallography Open Database"}, "values": {"band_gap_by_G₀W₀_from_r²SCAN_in_eV": 0.84, "least_direct_gap_by_G₀W₀_from_r²SCAN_in_eV": 1.38, "excess_of_the_least_direct_gap_over_the_band_gap_by_G₀W₀_from_r²SCAN_in_eV": 0.54}, "notes_on_the_results": {"notes": ["Band gap by G₀W₀: 0.84 eV, indirect, from Γ to a point near k = (0.35, 0.44, 0.03). The least direct gap is 1.38 eV, at a point near k = (0.29, 0, 0). Here k is in the reciprocal axes of the conventional cell.", "In r²SCAN, G₀W₀'s two edge states lie 0.36 eV apart. With bare exact exchange in place of r²SCAN's exchange and correlation they would lie 5.9 eV apart, so screening takes back 5.1 eV. The quasiparticles' weights Z are 0.73 at the top and 0.74 at the bottom.", "Convergence: 27 k-points, with the screening and the empty bands cut off at 100 eV, give an unconverged 0.83 eV. Extrapolating the mesh, from 8 and 27 points, changes that by −0.02 eV. Extrapolating the basis, by runs with harder PAW files and cutoffs of up to 260 eV on a coarser mesh, and by a remainder that is fitted to higher cutoffs in small cells, changes it by +0.03 eV. An edge lies between the mesh's points, where the correction is interpolated. The numerical error is about ±0.08 eV, mostly from the basis.", "Spin–orbit coupling changes r²SCAN's gap by under 0.02 eV."], "on_the_method": {"caveats": ["An edge lies between the mesh's points, where the correction is interpolated. The numerical error is about ±0.08 eV, mostly from the basis."], "uncertainty_of_the_calculation": {"band gap": "0.08 eV"}}}, "run_times": {"this_calculation": ["G₀W₀@r²SCAN quasiparticle energies with their ground state, 4 runs (12 atoms): from 54 s (2 k-points, 729 bands, 100 eV screening cutoff) to 3.3 min (2 k-points, 1,433 bands, 165 eV screening cutoff) on 4 vCPUs, summing to 8.2 min.", "G₀W₀@r²SCAN quasiparticle energies with their ground state, 2 runs (12 atoms): 2.5 min (3×3×3 k-mesh, 729 bands, 100 eV screening cutoff) and 3.9 min (2 k-points, 2,738 bands, 260 eV screening cutoff) on 16 vCPUs (AMD EPYC).", "r²SCAN single point with band energies, 2 runs (12 atoms, 90 k-points): 12 s (bands at 8 k-points) and 12 s (bands at 3 k-points) on 4 vCPUs (AMD EPYC).", "r²SCAN+SOC single point with band energies (12 atoms, 72 k-points, with a search for the band edges over many further k-points): 8.7 min on 16 vCPUs (Intel Xeon).", "Together these used 4.6 vCPU-hours."]}}